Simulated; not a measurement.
{"formula": "Rb3PbCr2Br9", "space_group": "Cm", "property": "magnetic ground state among collinear orders", "method": {"name": "r²SCAN+U+rVV10 (U = 1 eV on Cr)", "program": "dft", "known_error": "On oxides and halides with a U in our tests, it told rightly whether a magnet has a net moment or is an antiferromagnet in 158 of 184, missed measured ordered moments by 0.3 μB on average, and gave an order to 10 of 11 that really have none. Its competing phases and elements may have used any of our builds. Put on one zero, their energies agreed within 0.13 meV per atom in nine of ten, but about one magnetic run in fifty ended in another state."}, "notes": ["The moments are spins alone, and a site's is that within a sphere whose radius is about 0.4 of its atom's shortest bond.", "A label such as Cr2 counts that element's sites, in the structure's order.", "The values with spin–orbit coupling rest on a further run, with no atom moved and the spins started along c. All the others leave it out.", "In our tests on five chlorides and bromides, the gap in r²SCAN with a U was up to 1.5 eV too narrow.", "With a U, an order of the d orbitals can distort a crystal far more than it really does."], "caution": "Some of these results are doubtful; see the notes after them.", "values": {"magnetic_order": "ferromagnetic", "kind_of_order_is_decided_in_this_method": true, "net_moment_μB_per_formula_unit": 8.0, "magnetisation_T": 0.19, "site_moments_μB": {"Cr2": 3.61, "Cr1": 3.55}, "with_spin_orbit": {"sizes_of_spin_moments_μB": {"Cr": 3.58}, "net_spin_moment_μB_per_formula_unit": 7.99}, "without_it_on_the_same_k_points": {"sizes_of_spin_moments_μB": {"Cr": 3.58}, "net_spin_moment_μB_per_formula_unit": 8.0}, "list_of_orders": [{"order": "parallel spins", "energy_meV_per_magnetic_atom": 0}, {"order": "spins opposed in none of the Cr1–Cr2 pairs at 5.26 Å, none at 5.30 Å and all at 7.96 Å", "energy_meV_per_magnetic_atom": 8.4}, {"order": "spins opposed in half of the Cr1–Cr2 pairs at 5.26 Å, none at 5.30 Å and half at 7.96 Å", "energy_meV_per_magnetic_atom": 21}, {"order": "spins opposed in none of the Cr1–Cr2 pairs at 5.26 Å, all at 5.30 Å and none at 7.96 Å", "energy_meV_per_magnetic_atom": 28}, {"order": "spins opposed in all of the Cr1–Cr2 pairs at 5.26 Å, all at 5.30 Å and none at 7.96 Å", "energy_meV_per_magnetic_atom": 46}]}, "structure": {"cell": {"a": 13.561, "b": 7.579, "c": 9.479, "beta": 90.59}, "sites": [["Rb", "2a", 0, 0, 0], ["Rb", "2a", 0.3207, 0, 0.3572], ["Rb", "2a", 0.6513, 0, 0.6742], ["Pb", "2a", 0.3282, 0, 0.8495], ["Cr", "2a", 0.6552, 0, 0.1922], ["Cr", "2a", 0.9877, 0, 0.4916], ["Br", "2a", 0.164, 0, 0.6554], ["Br", "2a", 0.5294, 0, 0.9931], ["Br", "2a", 0.7869, 0, 0.3796], ["Br", "4b", 0.0455, 0.2418, 0.3209], ["Br", "4b", 0.2597, 0.2582, 0.0498], ["Br", "4b", 0.4263, 0.2641, 0.6629]], "relaxed_in": "r²SCAN+U+rVV10 (U = 1 eV on Cr)", "starting_structure": "a calculated one from the Alexandria database"}, "ground_state": {"method": "r²SCAN+U+rVV10", "program": "dft", "energy_above_hull_meV_per_atom": 43}, "notes_on_the_results": {"notes": ["By their coarse meshes of k-points, the list's energies can be several meV off.", "The crystal's relaxation began in space group P-3m1 with 15 atoms in the primitive cell, and didn't keep that symmetry.", "The pairs that Br bridges at over 140° are Cr–Br–Cr at 5.26 Å (163°) and 5.30 Å (156°).", "This is the lowest state found from 22 collinear starts. The list's distances and energies, per Cr, are from rougher runs with fewer k-points, on one structure close to the final one. The list leaves out further states, from +30 up.", "Parallel spins gain 66 meV per Cr by a distortion that changes the crystal's symmetry, to which an opposed order led.", "The electrons with a U may settle in several states, and this is the lowest that a search found in this cell. The orbitals with a U have less symmetry than the starting structure, and the atoms were free to follow."]}}